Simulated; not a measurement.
{"series": "The resistance of grain boundaries in Cu (fcc): symmetric tilt about [11-2]", "what_changes": "the tilt angle, which is 0° on (1-10). A member keeps its usual name, which may be another description of the same boundary.", "about": "These values are gathered from the members' own records, and the series may have further members that aren't given here. A pair of members is compared in the methods that have both. The methods disagree on it if two put it in opposite orders, each by more than any stated margin, and it's otherwise too close to tell if one is within that margin. Signs are counted likewise. A percentage is null where the mean size is within the margin. Agreement between methods doesn't show that they're right.", "quantities": [{"quantity": "the specific resistance at 300 K, in fΩ m²", "methods_and_checks": ["Landauer transmission from plane-wave DFT, in r²SCAN, PBEsol and LAK (the meta-GGA of Lebeda, Aschebrock and Kümmel), across one flat, ordered boundary that r²SCAN relaxed from potentials' proposals. The resistance leaves out the perfect crystals' ballistic one. This method missed its lab check. As a share of what measured polycrystals show for each boundary crossed, which is itself uncertain by up to twofold, the median resistance of clean coincidence boundaries was about 90% in Al, 20% in Cu and 20% in Ni. Against less certain measurements it was about 50% in Au and 80% in Mo. Aluminium's coherent twin resisted 9 times as much as in its one measurement, in each of two programs. Earlier studies by this method missed too, as real boundaries in bulk metals resisted more than the calculated ones."], "members": [{"member": "Σ75 (7-51)[11-2] symmetric tilt boundary, at 23.1°", "r²SCAN": 0.0891, "PBEsol": 0.0888, "LAK": 0.0923}, {"member": "Σ53 (6-41)[11-2] symmetric tilt boundary, at 27.5°", "note": "The bicrystal in which it was searched was distorted even in its grains' middles, so thicker grains may have another form.", "r²SCAN": 0.0961, "PBEsol": 0.0959, "LAK": 0.0994}, {"member": "Σ55 (9-52)[11-2] symmetric tilt boundary, at 38.6°", "r²SCAN": 0.11, "PBEsol": 0.109, "LAK": 0.113}, {"member": "Σ21 (4-21)[11-2] symmetric tilt boundary, at 44.4°", "r²SCAN": 0.105, "PBEsol": 0.104, "LAK": 0.108}, {"member": "Σ31 (7-32)[11-2] symmetric tilt boundary, at 52.2°", "note": "Few or none of the search's random starts led straight to this form, so a lower one may well exist.", "r²SCAN": 0.0937, "PBEsol": 0.0933, "LAK": 0.0968}, {"member": "Σ11 (113)[1-10] symmetric tilt boundary, at 63.0°", "r²SCAN": 0.065, "PBEsol": 0.065, "LAK": 0.067}, {"member": "Σ77 (8-23)[11-2] symmetric tilt boundary, at 72.6°", "r²SCAN": 0.144, "PBEsol": 0.142, "LAK": 0.149}, {"member": "Σ15 (5-12)[11-2] symmetric tilt boundary, at 78.5°", "r²SCAN": 0.128, "PBEsol": 0.127, "LAK": 0.132}, {"member": "Σ59 (7-13)[11-2] symmetric tilt boundary, at 85.1°", "r²SCAN": 0.151, "PBEsol": 0.149, "LAK": 0.156}, {"member": "Σ49 (9-14)[11-2] symmetric tilt boundary, at 88.8°", "r²SCAN": 0.153, "PBEsol": 0.151, "LAK": 0.157}, {"member": "Σ5 (210)[001] symmetric tilt boundary, at 101.5°", "r²SCAN": 0.142, "PBEsol": 0.14, "LAK": 0.146}, {"member": "Σ33 (714)[11-2] symmetric tilt boundary, at 117.0°", "r²SCAN": 0.128, "PBEsol": 0.127, "LAK": 0.133}, {"member": "Σ35 (513)[11-2] symmetric tilt boundary, at 122.9°", "r²SCAN": 0.105, "PBEsol": 0.104, "LAK": 0.108}, {"member": "Σ93 (825)[11-2] symmetric tilt boundary, at 127.8°", "r²SCAN": 0.126, "PBEsol": 0.126, "LAK": 0.13}, {"member": "Σ7 (321)[-111] symmetric tilt boundary, at 135.6°", "r²SCAN": 0.158, "PBEsol": 0.157, "LAK": 0.163}, {"member": "Σ83 (735)[11-2] symmetric tilt boundary, at 143.8°", "r²SCAN": 0.196, "PBEsol": 0.193, "LAK": 0.202}, {"member": "Σ29 (423)[11-2] symmetric tilt boundary, at 149.6°", "r²SCAN": 0.252, "PBEsol": 0.249, "LAK": 0.261}, {"member": "Σ25 (534)[11-2] symmetric tilt boundary, at 156.9°", "r²SCAN": 0.223, "PBEsol": 0.222, "LAK": 0.23}, {"member": "Σ77 (645)[11-2] symmetric tilt boundary, at 161.4°", "r²SCAN": 0.197, "PBEsol": 0.196, "LAK": 0.202}, {"member": "Σ55 (756)[11-2] symmetric tilt boundary, at 164.5°", "r²SCAN": 0.173, "PBEsol": 0.172, "LAK": 0.177}, {"member": "Σ3 (111)[1-10] symmetric tilt boundary, at 180°", "r²SCAN": 0.0266, "PBEsol": 0.0287, "LAK": 0.0271}], "agreement": {"margin": 0.005, "all methods": {"on_each_member's_sign": {"agree": 21, "disagree": 0}, "on_each_pair's_order": {"agree": 198, "disagree": 0, "too_close_to_tell": 12}}, "PBEsol against r²SCAN": {"on_each_member's_sign": {"agree": 21, "disagree": 0}, "on_each_pair's_order": {"agree": 198, "disagree": 0, "too_close_to_tell": 12}, "mean_difference": -0.00104, "mean_absolute_difference_as_percent_of_the_mean_size": 0.9, "mean_absolute_difference_in_changes_between_members_as_percent_of_their_mean_size": 2.0}, "LAK against r²SCAN": {"on_each_member's_sign": {"agree": 21, "disagree": 0}, "on_each_pair's_order": {"agree": 198, "disagree": 0, "too_close_to_tell": 12}, "mean_difference": 0.0042, "mean_absolute_difference_as_percent_of_the_mean_size": 3.1, "mean_absolute_difference_in_changes_between_members_as_percent_of_their_mean_size": 3.2}}}]}